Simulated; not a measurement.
{"formula": "LaTaO4", "space_group": "Cmc2_1", "property": "piezoelectric response", "method": {"name": "r²SCAN, from the Berry phases and stresses of strained cells, the Born charges and the vibrations at Γ, at 0 K", "program": "dft", "known_error": "In our tests of r²SCAN on three crystals like wurtzite, d₃₃ was 2 to 20% from the measured one, and a soft crystal's coefficients, or those whose electrons' and atoms' parts largely cancel, can be much further off."}, "notes": ["The coefficients are the independent ones of one domain, in Voigt's notation, with x along a and y in the plane of a and b. e is for a held strain, and d for a free crystal.", "The values leave out spin–orbit coupling.", "The remaining notes are on the crystal's structure and ground state.", "In a wide-gap oxide of Ti, V, Nb, Ta, Mo or W, the gap in r²SCAN is typically 0 to 15% below the measured edge of absorption, by our tests."], "values": {"largest_longitudinal_e_C_per_m2": 2.2, "largest_longitudinal_d_pC_per_N": 15.4, "largest_shear_d_pC_per_N": 20.4, "size_of_hydrostatic_d_pC_per_N": 4.5, "largest_longitudinal_g_mV_m_per_N": 55.7, "largest_thickness_coupling_k2_percent": 8.2, "largest_shear_thickness_coupling_k2_percent": 7.3, "largest_clamped_film_e31f_C_per_m2": 2.13, "largest_harvesting_figure_GPa": 17.5, "e_C_per_m2": {"e15": 0.52, "e24": 1.2, "e31": 0.75, "e32": -0.23, "e33": -2.2}, "d_pC_per_N": {"d15": 4.9, "d24": 20.4, "d31": 6.5, "d32": 4.4, "d33": -15.4}, "elastic_constants_GPa": {"C11": 411, "C12": 67.9, "C13": 143, "C22": 152, "C23": 86.9, "C33": 228, "C44": 58.6, "C55": 105, "C66": 57.9}}, "structure": {"cell": {"a": 3.952, "b": 14.714, "c": 5.648}, "sites": [["La", "4a", 0, 0.1712, 0], ["Ta", "4a", 0, 0.4149, 0.047], ["O", "4a", 0, 0.0865, 0.5798], ["O", "4a", 0, 0.301, 0.2534], ["O", "4a", 0, 0.3368, 0.78], ["O", "4a", 0, 0.4693, 0.3898]], "relaxed_in": "r²SCAN", "starting_structure": "a measured one from the Crystallography Open Database"}, "ground_state": {"method": "r²SCAN", "program": "dft", "energy_above_hull_meV_per_atom": 0, "magnetic_order": "none"}, "notes_on_the_results": {"notes": ["The longitudinal e is largest in size along c, at −2.20 C/m². Of that, −0.22 comes from the electrons with the atoms held, and −1.98 from the atoms' shifts.", "A plate's most nearly longitudinal thickness vibration has a coupling k² of up to 8.2%, with the plate's normal along c. Along it, the static permittivity with the cell held is 27.0, and the stiffness against stretching is 228 GPa. A shear thickness vibration's k² is up to 7.3%, with the normal along (x, y, z) = (0.45, 0.00, 0.89).", "In a film that its substrate holds in the plane, the transverse coefficient e₃₁,f, which is the charge on its faces for a stretch in the plane, is up to 2.13 C/m² in size, with the film's normal along c. The harvesting figure e₃₁,f²/ε is up to 17.5 GPa, with the normal along c, where the film's relative permittivity is 29.4.", "In size, the largest longitudinal d is 15.4 pC/N, along c. The largest voltage coefficient g of a plate with electrodes on its faces, which is d over the free crystal's permittivity, both along its normal, is 55.7 mV m/N, along c. The largest shear coefficient of any cut is 20.4 pC/N in size, with the field along b, and the shear in a plane that contains the field. The hydrostatic coefficient, which is the polarisation that an equal pressure on all sides gives, is 4.5 pC/N in size. For a field along the polar axis, in whichever sense gives the larger result, the least of the three principal strain coefficients is −6.5 pC/N."]}, "run_times": {"this_property": ["r²SCAN DFPT Γ-point phonons, permittivity and Born charges with their ground state (12 atoms, 48 k-points, 48-point k-mesh for the field's response in a reduced basis): 4.2 min on 16 vCPUs (AMD EPYC).", "r²SCAN single point with Berry-phase polarisation, 7 runs (12 atoms, 245 k-points): 28 s to 2.1 min each on 4 vCPUs, summing to 8.7 min.", "Together these used 1.7 vCPU-hours."]}}